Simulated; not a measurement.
{"formula": "W3MnB4", "space_group": "Pmm2", "property": "magnetocrystalline anisotropy and orbital moments", "method": {"name": "r²SCAN with spin–orbit coupling, in the projected form, by second variation, summed by tetrahedra", "program": "dft", "known_error": "On 20 ferromagnetic metals in our tests, given their measured structures and orders, it had the measured easy direction for 16 and the anisotropy constant within a factor of two for 10, but another order can reverse its sign. r²SCAN has no unique form for spins that can tilt. On 60 random magnets with small cells, in the DFT code but with smearing, older PAW data and coarser k-meshes, the spin–orbit part in its multicollinear form, which we trust less, differed from the projected form's by a median of 21%, and had the other sign for 6. In the projected form, second variation came within 10% of self-consistent runs for 56 of the 58 of those that had both."}, "notes": ["The anisotropy field is 2K/M, the magnetic hardness is √(K/μ₀M²), and the bound on the energy product is for a coercivity as large as that field.", "With so heavy an element, second variation can be a third off a self-consistent result.", "The anisotropy is for 0 K, and includes the dipolar energy. We haven't tested the orbital moments against measurements.", "An element's sites are numbered as they come in the structure.", "The remaining notes are on the crystal's structure and ground state.", "r²SCAN can give a metal moments that are too large, or that the real one lacks, and can choose the wrong order."], "values": {"anisotropy_constant_MJ_per_m3": 1.33, "anisotropy_energy_meV_per_magnetic_atom": 0.66, "easy_axis": "b", "hard_axis": "c", "direction_is_clear_of_the_k_point_error": true, "anisotropy_field_T": 8.6, "magnetic_hardness_parameter": 3.31, "bound_on_the_energy_product_kJ_per_m3": 30, "spin_magnetisation_T": 0.39, "orbital_moments_μB": {"spins along b": {"W1": 0.002, "W3": 0.007, "Mn": 0.099, "B1": 0.004}, "spins along a": {"W1": -0.012, "W3": -0.008, "Mn": 0.072, "B1": 0.002}}}, "structure": {"cell": {"a": 3.068, "b": 3.138, "c": 8.272}, "sites": [["W", "1a", 0, 0, 0], ["W", "1b", 0, 0.5, 0.4893], ["W", "1c", 0.5, 0, 0.7022], ["Mn", "1d", 0.5, 0.5, 0.2102], ["B", "1a", 0, 0, 0.2773], ["B", "1b", 0, 0.5, 0.7913], ["B", "1c", 0.5, 0, 0.4005], ["B", "1d", 0.5, 0.5, 0.9181]], "relaxed_in": "r²SCAN", "starting_structure": "a calculated one from the Materials Project"}, "ground_state": {"method": "r²SCAN", "program": "dft", "energy_above_hull_meV_per_atom": 5, "magnetic_order": "ferromagnetic"}, "notes_on_the_results": {"notes": ["Spin–orbit coupling is added to the collinear state by second variation. In r²SCAN the spin moments within atomic spheres are W1 0.04, W3 0.03, Mn 2.52, B1 −0.04 μB.", "The easiest direction is b. Spins along a cost 0.66 meV per magnetic atom more, and along c, the hardest, 1.02. The barrier between the first two is K = 1.33 MJ/m³, to within about 0.23 from the k-points and how they are summed.", "In meV per magnetic atom, the energy along a less that along b is made of +0.63 from spin–orbit coupling in second variation with smearing, +0.03 from removing the smearing and +0.00 from the dipolar fields between the atoms (without a sample's shape). Half the change in each element's spin–orbit energy is W +0.80, Mn −0.17, B +0.00. That splits what two elements cause together equally between them, and would add up to the first part if second order were exact.", "Orbital moments are means over a site's atoms, projected on orthogonalised (Löwdin) atomic orbitals, in second variation, and positive where parallel to the atom's spin.", "The dipolar part is summed over the spin density of the run without spin–orbit coupling. It leaves out each atom's field on itself, taking an atom to be all the points that lie nearest to it.", "In its projected form, r²SCAN sees the spin density only along the direction that is being tested, so a tilt of the spins away from that direction has no exchange field.", "The finest k-mesh has 11,664 points. The directions' energies are summed on it by tetrahedra, which have no smearing but converge more slowly with the k-mesh. The density, the spin and orbital moments and the elements' shares have a Gaussian smearing of 0.1 eV. The PAW data and the cutoff, of 528 eV, are the defaults of the DFT code."]}, "run_times": {"this_property": ["r²SCAN single point (8 atoms, 432 k-points, spin-polarised): 24 s on 4 vCPUs (Intel Xeon).", "NumPy and SciPy, dipolar sum over the spin density: 4 s on 4 vCPUs (Intel Xeon).", "r²SCAN single point with force-theorem magnetic anisotropy, continued from the converged state, 2 runs (8 atoms, 432 k-points, spin-polarised): 4.0 min (3,456-point k-mesh for the non-self-consistent bands) and 8.5 min (11,664-point k-mesh for the non-self-consistent bands) on 4 vCPUs (Intel Xeon).", "Together these used 52 vCPU-minutes."]}}